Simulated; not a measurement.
{"formula": "HfSe3", "space_group": "P2_1/m", "property": "band gap's change with temperature", "method": {"name": "the non-adiabatic theory of Allen, Heine and Cardona, with r²SCAN's electrons and harmonic phonons from displaced atoms in a supercell", "program": "VASP 6.6.1, with our DFT code for the Born charges, the electronic permittivity and the expansion's effect on the gap; UPET 0.3.1 for the learned potentials; phonopy 4.13.0 to test the phonons; and our own scripts for the force constants, the longest polar waves, Fröhlich's estimate and the expansion", "known_error": "In our tests on tetrahedral group IV, III–V and II–VI semiconductors, 12 slopes near 300 K were typically 12% off measurement, mostly too gentle, and 15 zero-point shifts 40% off (most against the values in Miglio et al., arXiv:2011.12765), mostly too large in size, but other crystals may err far more: in LiH the method missed nearly all of the gap's measured fall from 0 to 300 K."}, "notes": ["Each shift, and each change of the cell, is from the static crystal, whose atoms are at rest. A band edge's shift is positive upward in energy. The edges' wave vectors are the ground state's, and a real or warm crystal may order its valleys otherwise. Excitons, spin–orbit coupling and the phonons' anharmonicity are left out.", "The thermal expansion is by the quasi-harmonic approximation to first order, in the learned potential PET-OMAD, on a structure that the potential relaxed and DFT didn't. Its strains are put on the cell that is given, and DFT gives their effect on the gap.", "That expansion may be far off, as the learned potential that gives it has no dispersion, which layers, chains and molecules need.", "The phonons were calculated in one supercell, of 96 atoms and with one wave vector for its electrons, and interpolated to a mesh of 16×20×8, with a correction for longer polar waves.", "With Hf, spin–orbit coupling can change an edge and its shift.", "The vibrations are calculated without rVV10, in the cell that was relaxed with it.", "In our tests on layered HfS₂ and MoSe₂, the gap's fall from 0 to 300 K at a fixed lattice was a fifth and a half of the measured one (PMC9502516 and PMC8978178), and the expansion made both misses larger.", "Fröhlich's binding, αħω, is what the field of the polar phonons alone would give a carrier at its band edge, and is only for comparison. Its mass is the square of the mean of √m over directions and over the edge's bands, a polar phonon's energy from the edge.", "A band edge's k is in the reciprocal vectors of the cell that is given.", "The remaining notes are on the crystal's structure and ground state.", "With spin–orbit coupling a gap in r²SCAN+rVV10 is usually too narrow, so it needn't be nearer the real one than the gap without."], "caution": "Some of these results are doubtful; see the notes after them.", "values": {"slope_at_300_K_meV_per_K": null, "zero_point_shift_meV": null, "shift_at_300_K_meV": null, "change_from_0_to_300_K_meV": null, "band_gap_at_300_K_in_r²SCAN+rVV10_eV": null, "by_vibrations_at_a_fixed_lattice": {"slope_at_300_K_meV_per_K": -0.3, "zero_point_shift_meV": -74, "shift_at_300_K_meV": -128}, "valence_edge_at_a_fixed_lattice": {"at": "a point near k = (0.12, 0, 0.02)", "slope_at_300_K_meV_per_K": 0.15, "zero_point_shift_meV": 25, "shift_at_300_K_meV": 58}, "conduction_edge_at_a_fixed_lattice": {"at": "the zone-boundary point k = (0.5, 0, 0)", "slope_at_300_K_meV_per_K": -0.15, "zero_point_shift_meV": -49, "shift_at_300_K_meV": -70}, "frohlich_coupling": {"hole": 0.55, "electron": 0.68}, "frohlich_binding_meV": {"hole": 12, "electron": 16}, "frohlich_mass_m_e": {"hole": 0.82, "electron": 0.85}, "mean_electronic_permittivity": 9.3, "mean_static_permittivity": 12.5, "mean_polar_phonon_meV": 22, "mean_phonon_meV": 18, "rms_displacement_along_one_axis_pm": {"Se": {"0 K": 4.3, "300 K": 10.2}, "Hf": {"0 K": 3.2, "300 K": 8.4}}}, "structure": {"cell": {"a": 5.404, "b": 3.726, "c": 9.464, "beta": 97.66}, "sites": [["Hf", "2e", 0.214, 0.25, 0.3435], ["Se", "2e", 0.047, 0.25, 0.8259], ["Se", "2e", 0.6117, 0.25, 0.8307], ["Se", "2e", 0.7372, 0.25, 0.4469]], "relaxed_in": "r²SCAN+rVV10", "starting_structure": "a calculated one from the Materials Project"}, "ground_state": {"method": "r²SCAN+rVV10", "program": "our DFT code", "energy_above_hull_meV_per_atom": 0, "band_gap_eV": 0.52, "band_gap_with_spin_orbit_eV": 0.41, "magnetic_order": "none"}, "notes_on_the_results": {"notes": ["The expansion changes the volume by +0.27% at 0 K and +2.04% at 300 K, by which temperature it has changed a by −0.40%, b by +0.47% and c by +1.97%.", "That would move the gap by −1 meV at 0 K and +64 meV at 300 K, with a slope of +0.174 meV/K.", "With that expansion the gap's shifts at 0 and 300 K would be −75 and −64 meV, with a slope of −0.127 meV/K. Those totals are too unsure to be among the values, and the shifts at a fixed lattice aren't those of a real crystal.", "Halving that mesh moves the shifts at 0 and 300 K by 17 and 21 meV, and the slope by 0.02 meV/K.", "Another valley lies close to the conduction edge, and may shift differently.", "In VASP's runs for the vibrations, the gap between the wave vectors of the ground state's edges is 0.56 eV before any shift.", "The modes that slide and bend the layers are therefore rough, and so is the slope, which they feed.", "The remaining notes are on the crystal's structure and ground state.", "At its size, the gap in r²SCAN+rVV10 is typically 20 to 40% too narrow, by our tests, and can be under half the real one."]}, "run_times": {"this_property": ["Our DFT code, r²SCAN single point (8 atoms, 126 k-points): 13 s on 4 vCPUs (AMD EPYC).", "Our DFT code, r²SCAN DFPT permittivity and Born charges with their ground state (8 atoms, 126 k-points, 840-point k-mesh for the density and further k-points of its own for the field's response): 10 min on 16 vCPUs (Intel Xeon).", "The learned potential PET-OMAD, relaxation, and quasi-harmonic phonons in supercells (8-atom unit cell): 82 s on 4 vCPUs (Intel Xeon).", "Our DFT code, r²SCAN+rVV10 single point, 4 runs (8 atoms, 210 k-points): 17 to 18 s each on 4 vCPUs (Intel Xeon), summing to 70 s.", "Our DFT code, r²SCAN+rVV10 single point with band energies, 4 runs (8 atoms): from 7 s (120 k-points, bands at 57 k-points) to 8 s (126 k-points, bands at 74 k-points) on 16 vCPUs (AMD EPYC), summing to 31 s.", "Our DFT code, r²SCAN+rVV10 single point with band energies, 3 runs (8 atoms, 126 k-points, bands at 5 k-points): 12 s each on 4 vCPUs (AMD EPYC), summing to 36 s."]}}